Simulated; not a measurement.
{"formula": "Zn2SnSiAs4", "space_group": "I-4", "property": "Pockels effect", "method": {"name": "r²SCAN perturbation theory for χ⁽²⁾, the Raman tensors, the Born charges and the vibrations at Γ, in a clamped cell at 0 K and at low optical frequency", "program": "The DFT code, with our own scripts for combining those by Veithen, Gonze and Ghosez's formula", "known_error": "In our tests on three crystals whose gaps in r²SCAN are under 1.5 eV, CdSe's r was 0.9 times the measured one, GaAs's 1.4 times, and CuCl's had the wrong sign."}, "notes": ["r is in Voigt's notation, with x, y and z along a, b and c. Symmetry gives the entries that aren't listed, and all change sign in the inverted crystal.", "Each largest value is over all polarisations of the light and directions of the field. The field's sense, which isn't given, is the one that makes r positive, and its parts' signs follow that.", "A field E changes the refractive index n by −n³rE/2.", "The values leave out spin–orbit coupling."], "values": {"largest_r_pm_per_V": 3.42, "largest_n3r_pm_per_V": 144, "largest_n3r_over_the_permittivity_along_the_field_pm_per_V": 10.2, "of_the_largest_r": {"light_polarised": "at θ = 54° from z and φ = 40° from x", "field": "at θ = 55° from z and φ = 38° from x", "electrons_part_pm_per_V": 4.12, "ions_part_pm_per_V": -0.7, "clamped_permittivity_along_the_field": 14.1, "vibrations_that_give_most": [{"frequency_cm-1": 234, "part_pm_per_V": -0.29, "kinetic_energy": "62% on As, 25% on Sn and 13% on Zn"}, {"frequency_cm-1": 228, "part_pm_per_V": -0.15, "kinetic_energy": "63% on As, 27% on Zn and 11% on Sn"}, {"frequency_cm-1": 376, "part_pm_per_V": -0.12, "kinetic_energy": "82% on Si and 18% on As"}]}, "r_pm_per_V": {"r41": 2.9, "r63": 2.89, "r51": 0.62, "r13": 0.54}, "electrons_parts_pm_per_V": {"r41": 3.5, "r63": 3.51, "r51": 0.66, "r13": 0.67}, "ions_parts_pm_per_V": {"r41": -0.59, "r63": -0.62, "r51": -0.04, "r13": -0.13}, "refractive_indices_for_light_polarised": {"across c": 3.474, "along c": 3.483}}, "structure": {"cell": {"a": 5.733, "c": 11.356}, "sites": [["Zn", "2a", 0, 0, 0], ["Zn", "2c", 0, 0.5, 0.25], ["Sn", "2b", 0, 0, 0.5], ["Si", "2d", 0, 0.5, 0.75], ["As", "8g", 0.2297, 0.2454, 0.8672]], "relaxed_in": "r²SCAN", "starting_structure": "a calculated one from the Open Quantum Materials Database"}, "ground_state": {"method": "r²SCAN", "program": "dft", "energy_above_hull_meV_per_atom": 7, "magnetic_order": "none"}, "notes_on_the_results": {"notes": ["The electrons' response keeps r²SCAN's own gap, which is about 1.0 eV on its k-mesh, though a mesh can miss the band edges. The cell is clamped, as above its acoustic resonances, so the part that a piezoelectric strain adds is left out.", "The product n³r is largest for about the same light and field as r.", "The ratio of n³r to the clamped permittivity along the field is largest for about the same light and field as r.", "The remaining notes are on the crystal's structure and ground state.", "At its size, the gap in r²SCAN is typically 20 to 40% too narrow, by our tests, and can be under half the real one."]}, "run_times": {"this_property": ["r²SCAN DFPT Raman tensors and χ⁽²⁾ with their ground state (8 atoms, 4×4×4 k-mesh, 9×9×9 k-mesh for the density and further k-points of its own for the field's response): 18 min on 16 vCPUs (AMD EPYC).", "r²SCAN DFPT Γ-point phonons, permittivity and Born charges with their ground state (8 atoms, 128 k-points, 128-point k-mesh for the density and further k-points of its own for the field's response): 63 s on 16 vCPUs (AMD EPYC).", "Together these used 5.2 vCPU-hours."]}}